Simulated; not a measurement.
{"property": "core-level binding energies and their shifts (XPS)", "surface": "bare Rh(111)", "series": ["Core levels after adsorption of compounds of Co on bare Rh(111), changing the ligands", "Core levels after adsorption of the compounds MCp2 on bare Rh(111), changing the central atom M", "Core levels after adsorption of CoCp2 on the close-packed faces of bare metals, changing the metal"], "slab": "The slab was cut from the bulk crystal, with 4 atomic layers. The lowest 2 are held at the bulk's places. Here its cell has 64 Rh, Co, 10 C and 10 H in all, on 0.99 nm², which makes 1.01 of the added species per nm².", "definition": "A binding energy is the energy that takes one electron out of that atom's core shell, with the other electrons relaxed and the nuclei held, as in the main line of an X-ray photoelectron spectrum (XPS). It counts from the Fermi level. For a shift from a gas, the clean face's work function is added. A shift is this line less the other, so that a positive one is a higher binding energy. Its initial-state part is the change in the depth of the shell's Kohn–Sham level without a hole, and its final-state part is the rest, which is negative where the hole is better screened. Satellites, multiplets and vibrations are left out.", "method": "Plane-wave PAW DFT in VASP 6.6.1, in r²SCAN, RPBE and PBEsol, all on that one structure, with a cutoff of 450 eV, real-space projectors, Gaussian smearing of 0.15 eV, a Γ-centred 3×3 mesh, and the Coulomb kernel cut off across the vacuum. The PAW files are Rh, Co, C and H. Each energy is the difference of two self-consistent total energies, with and without the hole (ΔSCF). The hole is spherical and has no spin, and the rest of the core is frozen. The runs are spin-polarised, with a free moment. The electron goes to the Fermi level. Our own classical correction, for a charge and its mirror image with the calculated dipole, takes out the repulsion of the hole's periodic images. Charges are Bader's, from critic2, and count the hole's own. They're only a rough guide to a shift, since a hole makes its atom's basin swell, and the border between two atoms of one element moves easily. So a species' gain of Bader electrons overstates what the hole draws from the slab, most of all where its atom is bonded to the surface. A bond here is a distance within about 0.4 Å of the sum of two covalent radii.", "scale": "The calculation gives only differences, so each functional is made to match one measured line of each element, which no shift depends on: Co 2p3/2 at 778.06 eV from the Fermi level in CoTe₂ (as given by Shelke et al., 2025); C 1s at 290.84 eV in CH4 gas (as given by Wang and Chong, 2025); Rh 3d5/2 at 307.2 eV from the Fermi level in rhodium (as given by the X-Ray Data Booklet).", "known_errors": "Our lab check was on faces of metals, clean and with atoms or small molecules. r²SCAN missed 19 measured shifts of the substrate's own top atoms by 0.07 eV on average, or 20% of their mean size (RPBE by 0.06 eV and PBEsol by 0.06 eV), and by 0.1 at most, and had the right sign in 15 of the 15 of 0.2 eV or more. It missed 34 binding energies by 0.20 eV on average, or 0.05% (RPBE by 0.26 eV and PBEsol by 0.27 eV), and by 0.7 at most. In a change of those from one species or surface to another it missed by 0.29 eV, or 23% of the changes' mean size. That met our own marks. It had no case like this one, with such a species on this sort of substrate, so these values' errors may be larger. A transition metal's own line in a compound is less sure: r²SCAN missed 6 measured shifts of Ti, Cr, Fe and Co between gases by 0.45 eV on average, or 18% (HSE06 by 0.30 eV). The scale of Co is set in a metallic crystal, and carries over to other materials less well. On such scales r²SCAN's binding energies of gases were off from measurements by -0.1 to +0.1 eV for Sn, -1.2 to -0.3 eV for Ti, -1.1 to -0.3 eV for Cr, +0.3 to +0.4 eV for Fe and +0.2 to +0.9 eV for Co (at most 0.3%), and no other element was tested. A distance between such a line and another element's has that error too, and shifts between like compounds should be surer. On the molecules by which we chose the PAW files, r²SCAN's shifts differed on average from those of all-electron PySCF, whose whole core relaxes, by 0.04 eV for Co (5%; 2 molecules; 0.17 eV in the final-state part alone) and 0.05 eV for C (1%; 10 molecules; 0.03 eV in the final-state part alone). No all-electron calculation has tested the frozen core of Rh. In tests on Al, Cu or Ru, a line moved by 0.02 eV on average and 0.07 at most with the holes twice as far apart, at the same coverage (6 holes, in PBEsol); by 0.01 eV on average and 0.02 at most with a finer k-mesh (6 holes, in PBEsol); by 0.04 eV on average and 0.14 at most with a cutoff of 600 eV and exact projectors (6 holes, in r²SCAN). At the top of a tall species the holes' distance moved one by 0.11 eV. No thicker slab of a metal was tested. No shift of a surface species from a free molecule was checked against measurements, and such a one also has the error of the face's vacuum level. The lines are for this coverage, and include the field of the species in the other cells. In three PBEsol tests outside metals, a quarter of the coverage moved a line by 0.14 to 0.37 eV, or 14 to 27% of the species' change to the vacuum level. A line also depends on its structure: bonds 0.02 Å shorter moved one molecule's Hf 4f by 0.22 eV.", "doubts_on_the_structure": ["It counts as whole, but has 6 Co–C bonds stretched by over 18%, and so has gone part of the way to a reaction.", "Its energy counts from a magnetic state of the clean slab, 0.2 eV below the one whose lines are given here."], "substrate": {"about": "Its own lines are of a hole in a supercell of 64 atoms of the bulk crystal, at the slab's calculated lattice. The scales' crystals have lattices of their own, so even a pure metal's line can differ a little from the one that sets its scale.", "binding_energy_eV": {"Rh 3d5/2": {"r²SCAN": 307.22, "RPBE": 307.22, "PBEsol": 307.22}}, "clean_face's_work_function_eV": {"r²SCAN": 5.14, "RPBE": 4.97, "PBEsol": 5.29}, "work_function_with_the_species_in_r²SCAN_eV": 3.66}, "lines": [{"line": "Co 2p3/2", "atom": "Co1", "which_is": "Co in CoCp2, bonded to H and 4 C, and to 3 Rh of the surface", "atoms_like_it_with_itself": 1, "bond_lengths_ang": {"H": [1.85], "C": [2.0, 2.14, 2.15, 2.27], "surface Rh": [2.39, 2.51, 2.54]}, "height_over_the_clean_face's_outermost_heavy_atom_ang": 2.0, "doubt": "The atom has a moment, so its measured line is split by the hole's spin, and this is only about the mean of those parts. In r²SCAN the moments change much with the hole, so that value may include a change of magnetic state.", "binding_energy_eV": {"r²SCAN": 778.02, "RPBE": 777.7, "PBEsol": 777.7}, "shifts": [{"from": "free CoCp(CO)2's Co bonded to 7 C", "eV": {"r²SCAN": -3.32, "RPBE": -3.66, "PBEsol": -3.45}, "initial-state_part_in_r²SCAN_eV": 0.29, "final-state_part_in_r²SCAN_eV": -3.61}], "in_r²SCAN": {"bader_charge_without_and_with_the_hole_e": [0.6, 0.34], "species'_gain_of_bader_electrons_with_the_hole": 1.13, "moment_without_and_with_the_hole_muB": [1.78, 0.0], "correction_for_the_hole's_images_already_included_eV": 0.0}}, {"line": "C 1s", "atom": "C2", "which_is": "C in CoCp2, bonded to H and 2 C, and to Rh of the surface", "atoms_like_it_with_itself": 6, "bond_lengths_ang": {"H": [1.08], "C": [1.43, 1.47], "surface Rh": [2.16]}, "height_over_the_clean_face's_outermost_heavy_atom_ang": 2.2, "binding_energy_eV": {"r²SCAN": 284.22, "RPBE": 284.23, "PBEsol": 284.31}, "shifts": [{"from": "free CH4's C bonded to 4 H", "eV": {"r²SCAN": -1.48, "RPBE": -1.64, "PBEsol": -1.24}, "initial-state_part_in_r²SCAN_eV": 2.67, "final-state_part_in_r²SCAN_eV": -4.15}], "in_r²SCAN": {"bader_charge_without_and_with_the_hole_e": [-0.1, -1.17], "species'_gain_of_bader_electrons_with_the_hole": 0.89, "range_of_the_like_atoms'_initial-state_shifts_from_this_one_eV": [-0.36, 0.09], "correction_for_the_hole's_images_already_included_eV": 0.0}}, {"line": "C 1s", "atom": "C3", "which_is": "C in CoCp2, bonded to H, 2 C and Co, and to Rh of the surface", "atoms_like_it_with_itself": 1, "bond_lengths_ang": {"H": [1.12], "C": [1.49, 1.49], "Co": [2.27], "surface Rh": [2.12]}, "height_over_the_clean_face's_outermost_heavy_atom_ang": 2.1, "binding_energy_eV": {"r²SCAN": 284.37, "RPBE": 284.38, "PBEsol": 284.48}, "shifts": [{"from": "free CH4's C bonded to 4 H", "eV": {"r²SCAN": -1.34, "RPBE": -1.49, "PBEsol": -1.07}, "initial-state_part_in_r²SCAN_eV": 2.89, "final-state_part_in_r²SCAN_eV": -4.23}], "in_r²SCAN": {"bader_charge_without_and_with_the_hole_e": [-0.11, -1.06], "species'_gain_of_bader_electrons_with_the_hole": 0.95, "correction_for_the_hole's_images_already_included_eV": 0.0}}, {"line": "C 1s", "atom": "C4", "which_is": "C in CoCp2, bonded to H, 2 C and Co", "atoms_like_it_with_itself": 3, "bond_lengths_ang": {"H": [1.08], "C": [1.42, 1.43], "Co": [2.0]}, "height_over_the_clean_face's_outermost_heavy_atom_ang": 3.7, "binding_energy_eV": {"r²SCAN": 284.4, "RPBE": 284.37, "PBEsol": 284.43}, "shifts": [{"from": "free CH4's C bonded to 4 H", "eV": {"r²SCAN": -1.31, "RPBE": -1.5, "PBEsol": -1.12}, "initial-state_part_in_r²SCAN_eV": 2.57, "final-state_part_in_r²SCAN_eV": -3.88}], "in_r²SCAN": {"bader_charge_without_and_with_the_hole_e": [-0.12, -1.27], "species'_gain_of_bader_electrons_with_the_hole": 0.92, "range_of_the_like_atoms'_initial-state_shifts_from_this_one_eV": [-0.05, 0.15], "correction_for_the_hole's_images_already_included_eV": -0.03}}, {"line": "Rh 3d5/2", "atom": "Rh5", "which_is": "surface Rh bonded to 9 Rh, and to 2 C of the species", "atoms_like_it_with_itself": 2, "bond_lengths_ang": {"Rh": "2.67 to 2.79", "species C": [2.16, 2.16]}, "height_over_the_clean_face's_outermost_heavy_atom_ang": 0.2, "binding_energy_eV": {"r²SCAN": 307.2, "RPBE": 307.18, "PBEsol": 307.16}, "shifts": [{"from": "the substrate's own line", "eV": {"r²SCAN": -0.02, "RPBE": -0.04, "PBEsol": -0.06}, "initial-state_part_in_r²SCAN_eV": -0.28, "final-state_part_in_r²SCAN_eV": 0.26}], "in_r²SCAN": {"bader_charge_without_and_with_the_hole_e": [0.06, -0.06], "correction_for_the_hole's_images_already_included_eV": 0.0}}, {"line": "Rh 3d5/2", "atom": "Rh6", "which_is": "surface Rh bonded to 9 Rh, and to C and Co of the species", "atoms_like_it_with_itself": 2, "bond_lengths_ang": {"Rh": "2.64 to 2.80", "species C": [2.23], "species Co": [2.54]}, "height_over_the_clean_face's_outermost_heavy_atom_ang": 0.2, "binding_energy_eV": {"r²SCAN": 307.0, "RPBE": 307.03, "PBEsol": 307.03}, "shifts": [{"from": "the substrate's own line", "eV": {"r²SCAN": -0.22, "RPBE": -0.19, "PBEsol": -0.19}, "initial-state_part_in_r²SCAN_eV": -0.38, "final-state_part_in_r²SCAN_eV": 0.16}], "in_r²SCAN": {"bader_charge_without_and_with_the_hole_e": [0.0, -0.12], "moment_without_and_with_the_hole_muB": [0.12, 0.05], "range_of_the_like_atoms'_initial-state_shifts_from_this_one_eV": [0.0, 0.09], "correction_for_the_hole's_images_already_included_eV": 0.0}}, {"line": "Rh 3d5/2", "atom": "Rh7", "which_is": "surface Rh bonded to 9 Rh, and to C of the species", "atoms_like_it_with_itself": 1, "bond_lengths_ang": {"Rh": "2.65 to 2.76", "species C": [2.1]}, "height_over_the_clean_face's_outermost_heavy_atom_ang": 0.1, "binding_energy_eV": {"r²SCAN": 307.03, "RPBE": 307.02, "PBEsol": 307.0}, "shifts": [{"from": "the substrate's own line", "eV": {"r²SCAN": -0.19, "RPBE": -0.2, "PBEsol": -0.22}, "initial-state_part_in_r²SCAN_eV": -0.42, "final-state_part_in_r²SCAN_eV": 0.23}], "in_r²SCAN": {"bader_charge_without_and_with_the_hole_e": [0.07, -0.07], "correction_for_the_hole's_images_already_included_eV": 0.0}}, {"line": "Rh 3d5/2", "atom": "Rh8", "which_is": "surface Rh bonded to 9 Rh, and to Co of the species", "atoms_like_it_with_itself": 1, "bond_lengths_ang": {"Rh": "2.62 to 2.79", "species Co": [2.39]}, "height_over_the_clean_face's_outermost_heavy_atom_ang": 0.0, "binding_energy_eV": {"r²SCAN": 306.94, "RPBE": 306.96, "PBEsol": 306.97}, "shifts": [{"from": "the substrate's own line", "eV": {"r²SCAN": -0.28, "RPBE": -0.26, "PBEsol": -0.25}, "initial-state_part_in_r²SCAN_eV": -0.38, "final-state_part_in_r²SCAN_eV": 0.1}], "in_r²SCAN": {"bader_charge_without_and_with_the_hole_e": [-0.13, -0.24], "moment_without_and_with_the_hole_muB": [0.11, 0.04], "correction_for_the_hole's_images_already_included_eV": 0.0}}], "agreement_of_the_functionals": {"shifts_whose_sign_they_agree_on": 7, "shifts_whose_sign_they_disagree_on": 0, "other_shifts_within_0.1_eV_of_zero_in_one_or_more": 1, "their_mean_span": "0.21 eV, or 20% of the shifts' mean size"}, "clean_face's_top_atoms'_binding_energies_in_r²SCAN_eV": ["Rh bonded to 9 Rh, 0.0 Å deep: 306.79", "Rh bonded to 12 Rh, 2.2 Å deep: 307.41"], "structure": {"about": "In Å, with z along the outward normal. The atoms with lines are numbered, and the rest of the species and the slab's nearest atoms follow.", "cell_ang": [[10.714, 0.0, 0.0], [-5.357, 9.279, 0.0], [0.0, 0.0, 22.0]], "atoms": ["Co1 0.00 0.00 0.00", "C2 4.40 1.35 0.19", "C3 2.06 0.94 0.14", "C4 -0.53 -0.86 1.73", "Rh5 4.25 0.57 -1.82", "Rh6 0.21 -1.78 -1.80", "Rh7 -2.47 -1.69 -1.86", "Rh8 -1.17 0.64 -1.99", "C 0.22 -1.87 1.04", "C -0.65 -2.55 0.10", "C -1.98 -1.90 0.17", "C -1.75 -0.71 1.02", "H -0.21 -0.31 2.61", "H 1.21 -2.22 1.31", "H -0.58 -3.66 0.07", "H -2.84 -2.51 0.45", "H -2.53 -0.01 1.29", "C 2.30 2.41 0.17", "C 3.71 2.65 0.19", "C 3.41 0.32 0.16", "H 1.43 0.60 1.01", "H 1.56 3.10 0.57", "H 4.18 3.54 0.58", "H 5.41 1.23 0.58", "H 3.57 -0.69 0.54", "Rh 1.54 0.60 -1.89", "Rh 2.89 2.94 -1.81", "Rh -1.11 -4.06 -2.02", "Rh -3.78 0.60 -2.00", "Rh -2.46 2.93 -2.00", "Rh -2.47 1.38 -4.16", "Rh 0.23 1.36 -4.13", "Rh -1.11 -0.95 -4.12", "Rh -5.13 -1.73 -2.00", "Rh 1.59 -4.05 -2.00", "Rh 0.19 2.95 -1.99", "Rh -3.81 -4.02 -2.00", "Rh 2.91 -1.76 -1.99", "Rh 5.61 2.92 -2.01", "Rh -3.79 -0.95 -4.14", "Rh 4.23 -0.93 -4.12", "Rh -2.46 -3.25 -4.14", "Rh 5.56 1.36 -4.13", "Rh 0.22 -3.25 -4.14", "Rh 2.90 1.37 -4.12", "Rh 1.55 -0.94 -4.10"]}, "run_times": ["the ground state of a slab in VASP, in PBEsol and then RPBE and then r²SCAN (85 atoms): 6,833 s on 16 vCPUs (Intel Xeon).", "a core hole of a slab in VASP, in PBEsol and then RPBE and then r²SCAN, 8 runs (85 atoms): 5,532 to 14,380 s each on 16 vCPUs (AMD EPYC, Intel Xeon)."]}